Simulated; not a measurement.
{"formula": "MgB12C2", "space_group": "C2/c", "property": "Seebeck coefficient against doping and temperature", "of": {"carriers": "holes"}, "method": {"name": "Boltzmann equation at a constant relaxation time, on HSE06's bands with spin–orbit coupling, as our own script fitted them to its levels and r²SCAN's", "program": "The DFT code and BoltzTraP2 26.3.1", "known_error": "In our only tests with gaps over 1 eV in r²SCAN, on three oxides and TiCoSb, whose gaps reach 2.2 eV, it fell short of all 14 measured coefficients, typically by a third."}, "notes": ["BoltzTraP2 interpolated the bands from 532 k-points that symmetry leaves distinct, and misses further points near the edges by about 1 meV.", "Each mass is that of one parabolic band with as many holes and the same conductivity or Seebeck coefficient.", "The values without an axis are for grains of all orientations side by side. In so low a symmetry the axes are the conductivity's principal ones, which are found anew at each doping and temperature.", "While one sign of carrier conducts, the coefficient depends on how the relaxation time changes with energy, and not on its length. The second set of values has scattering in proportion to the density of states, which in doped crystals missed measurements by more, nearly always falling short, and sometimes had the wrong sign.", "Doping only moves the Fermi level in the static crystal's bands, which is crude at 10²¹ per cm³. Phonon drag and polarons are left out, and whether the crystal can be so doped or so heated isn't calculated.", "The remaining notes are on the crystal's structure and ground state.", "The gap in r²SCAN is typically 20 to 30% too narrow, by our tests."], "structure": {"cell": {"a": 7.243, "b": 8.759, "c": 7.239, "beta": 105.33}, "sites": [["Mg", "4e", 0, 0.1672, 0.25], ["B", "8f", 0.0752, 0.2529, 0.9786], ["B", "8f", 0.103, 0.083, 0.8523], ["B", "8f", 0.1026, 0.4239, 0.8534], ["B", "8f", 0.1303, 0.3611, 0.6201], ["B", "8f", 0.1312, 0.1442, 0.6184], ["B", "8f", 0.2283, 0.2504, 0.8254], ["C", "8f", 0.2471, 0.0406, 0.4977]], "relaxed_in": "r²SCAN", "starting_structure": "a calculated one from the Open Quantum Materials Database"}, "values": {"net_doping_per_cm3": [1e+18, 1e+19, 1e+20, 1e+21], "seebeck_coefficient_microvolt_per_K": {"300 K": [575, 378, 192, 69], "600 K": [678, 480, 287, 121], "900 K": [737, 539, 342, 161]}, "seebeck_coefficient_with_scattering_by_density_of_states_microvolt_per_K": {"300 K": [517, 321, 140, 16], "600 K": [606, 409, 215, 52], "900 K": [662, 464, 268, 88]}, "seebeck_coefficient_by_axis_microvolt_per_K": {"best conducting": {"300 K": [576, 379, 194, 71], "600 K": [679, 481, 288, 118], "900 K": [733, 534, 338, 152]}, "second": {"300 K": [557, 360, 171, 82], "600 K": [650, 452, 259, 156], "900 K": [733, 535, 341, 212]}, "third": {"300 K": [587, 390, 204, 40], "600 K": [706, 509, 316, 117], "900 K": [783, 585, 390, 183]}}, "conductivity_over_relaxation_time_1e18_per_ohm_m_s": {"300 K": [0.043, 0.43, 4.3, 38], "600 K": [0.039, 0.39, 3.9, 34], "900 K": [0.033, 0.33, 3.2, 28]}, "conductivity_over_relaxation_time_by_axis_1e18_per_ohm_m_s": {"best conducting": {"300 K": [0.11, 1.1, 10, 97], "600 K": [0.098, 0.98, 9.6, 85], "900 K": [0.081, 0.81, 8.0, 69]}, "second": {"300 K": [0.016, 0.16, 1.5, 8.6], "600 K": [0.012, 0.12, 1.1, 8.3], "900 K": [0.0092, 0.092, 0.89, 8.0]}, "third": {"300 K": [0.0077, 0.077, 0.78, 8.3], "600 K": [0.0081, 0.081, 0.81, 7.8], "900 K": [0.008, 0.08, 0.8, 7.3]}}, "fermi_level_below_the_valence_band_top_eV": {"300 K": [-0.11, -0.05, 0.03, 0.17], "600 K": [-0.28, -0.16, -0.03, 0.14], "900 K": [-0.47, -0.3, -0.11, 0.1]}, "conductivity_mass_in_electron_masses": {"300 K": [0.65, 0.65, 0.66, 0.74], "600 K": [0.72, 0.72, 0.73, 0.84], "900 K": [0.86, 0.86, 0.88, 1.0]}, "seebeck_mass_in_electron_masses": {"300 K": [1.9, 1.9, 1.9, 2.4], "600 K": [2.1, 2.1, 2.1, 2.3], "900 K": [2.2, 2.2, 2.2, 2.2]}, "highest_power_factor_over_relaxation_time_1e10_W_per_m_K2_s": {"300 K": 19, "600 K": 51, "900 K": 72}, "doping_at_that_power_factor_per_cm3": {"300 K": 7e+20, "600 K": 7e+20, "900 K": 9e+20}, "seebeck_coefficient_at_that_power_factor_microvolt_per_K": {"300 K": 83, "600 K": 143, "900 K": 166}, "with_a_coefficient_of_at_least_100_microvolt_per_K": {"highest_power_factor_over_relaxation_time_1e10_W_per_m_K2_s": {"300 K": 19}, "doping_at_that_power_factor_per_cm3": {"300 K": 4e+20}, "seebeck_coefficient_at_that_power_factor_microvolt_per_K": {"300 K": 101}}, "gap_of_these_bands_eV": 3.28}, "ground_state": {"method": "r²SCAN", "program": "dft", "energy_above_hull_meV_per_atom": 0, "magnetic_order": "none"}, "notes_on_the_results": {"notes": ["The bands are r²SCAN's, corrected by a fit to HSE06's own levels at 40 k-points. Near the edges the fit misses a point that is left out of it by about 5 meV, on average.", "The bands have a gap of 3.28 eV, against a gap of 2.67 eV in r²SCAN with spin–orbit coupling.", "Within 0.3 eV of their top, the valence bands have maxima at a point near k = (0.01, 0.49, −0.02) (2 valleys), at a point near k = (0.53, 0, 0.07) (2 valleys, 0.14 eV lower), at a point near k = (0.92, 0, −0.5) (2 valleys, 0.16 eV lower) and at a point near k = (0, 0.42, 0) (2 valleys, 0.24 eV lower). Here k is in the reciprocal axes of the conventional cell. Valleys with a barrier of under 15 meV between them count as one.", "The highest power factor is sought among the dopings of 10¹⁷ to 10²¹ per cm³ that give the coefficient the carriers' own sign, and leave the Fermi level within 0.5 eV of the gap. At 300 K its coefficient is under 100 μV/K in size, so the carriers' own conduction of heat would leave a poor thermoelectric."]}, "run_times": {"this_property": ["r²SCAN+SOC single point with band energies, 8 runs (30 atoms, 45 k-points): from 8 s (bands at 17 k-points) to 79 s (bands at 121 k-points) on 16 vCPUs, summing to 4.1 min.", "Gaussian-process model of a hybrid's correction to the bands, 3 runs: 2 to 3 s each on 4 vCPUs, summing to 8 s.", "HSE06+SOC single point with band energies, 2 runs (30 atoms, 18 k-points, light settings): 60 s (bands at 18 k-points) and 67 s (bands at 14 k-points) on 16 vCPUs (AMD EPYC).", "BoltzTraP2, band interpolation and Boltzmann transport (30 atoms, 10 bands, 532 irreducible k-points): 9 s on 4 vCPUs (AMD EPYC).", "BoltzTraP2, band interpolation and search for valleys (30 atoms, 10 bands, 532 irreducible k-points): 5 s on 4 vCPUs (AMD EPYC).", "Together these used 1.7 vCPU-hours."]}}